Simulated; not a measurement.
{"formula": "SrCo(SO4)2", "space_group": "R-3", "property": "Bader charges", "method": {"name": "r²SCAN+U (U = 2.3 eV on Co), with Bader's analysis of the density", "program": "our DFT code", "known_error": "In our tests on over 100 crystals, our DFT code's and VASP's mean charges of an element differed by 0.01 e in the median, and by about 0.3 e at most, in perchlorates, where our DFT code's match a calculation with all the electrons."}, "notes": ["A Bader charge is not an oxidation state: in a salt it's usually smaller, and in an alloy it also counts how the atoms share the space.", "Our own script averages the atoms' charges, and gives any maximum of the density on a bond between two like atoms of a non-metal or metalloid to those atoms.", "The remaining notes are on the crystal's structure and ground state.", "In our tests on oxides, the gap in r²SCAN with a U missed measured ones by 0.5 eV on average, and was about as often too wide as too narrow.", "r²SCAN+U can choose the wrong magnetic order, or give one to a crystal that really has none."], "caution": "The crystal's structure or ground state is in some doubt; see the notes after the results.", "structure": {"cell": {"a": 4.8, "c": 21.202}, "sites": [["Sr", "3a", 0, 0, 0], ["Co", "3b", 0, 0, 0.5], ["S", "6c", 0, 0, 0.247], ["O", "6c", 0, 0, 0.317], ["O", "18f", 0.0037, 0.2957, 0.2258]], "relaxed_in": "r²SCAN+U (U = 2.3 eV on Co)", "starting_structure": "a calculated one from the Alexandria database"}, "values": {"mean_charges_e": {"Sr": 1.73, "Co": 1.53, "S": 4.07, "O": -1.42}, "mean_basin_volumes_Å3": {"Sr": 16.9, "Co": 9.2, "S": 3.4, "O": 13.5}}, "ground_state": {"method": "r²SCAN+U", "program": "our DFT code", "energy_above_hull_meV_per_atom": 24, "magnetic_order": "ferromagnetic", "kind_of_order_is_decided_in_this_method": false}, "notes_on_the_results": {"notes": ["The remaining notes are on the crystal's structure and ground state.", "The magnetic order is undecided, since the lowest states are too close to rank with confidence."]}, "run_times": {"this_property": ["Our DFT code, r²SCAN+U single point with Bader charges (12 atoms, 338 k-points, spin-polarised): 21 s on 16 vCPUs (AMD EPYC)."]}}